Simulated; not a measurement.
{"formula": "YAl3N4", "space_group": "Cm", "property": "point defect", "of": {"defect": "interstitial N"}, "method": {"name": "r²SCAN supercell at one k-point, searched from several starting structures in PBEsol, relaxed in VASP, given its energies by single points in our DFT code, corrected for its size, and set against HSE06's band edges, with VASP's changes of energy in a larger supercell of 144 atoms", "program": "VASP 6.6.1 for the supercells' structures, with our DFT code for their energies, our DFT code for the band edges and the permittivity, and pydefect 0.10.1 for the correction", "known_error": "This sort of defect wasn't checked systematically, but donors' levels deeper than 0.1 eV were 0.4 eV from measured ones on average, and anion vacancies' 0.6 eV; formation energies were 0.5 eV off for Schottky and Frenkel pairs, nearly all in halides, and a like calculation of neutral oxygen vacancies was 0.8 eV off; those tests had no larger supercell. All those tests but the oxygen vacancies' had VASP's energies for the supercells, and not our DFT code's. The cells weren't relaxed again in our DFT code, which would usually change the energies only slightly. A capture's relaxation and emission peak are more sensitive to that."}, "notes": ["Charges from +3 to −3 were calculated, in a supercell of 72 atoms whose images lie 9.8 Å apart. There, at one mean-value k-point, away from Γ, VASP relaxed 74 defect structures with PBEsol, and then, with r²SCAN, the best at each charge that the defect held. A relaxation stops, often at its first step in the second functional, once it is predicted to gain under 4 meV more in the first or 8 meV in the second, and that gain is counted. One that runs out of steps may have up to 50 meV left. The size correction (after Kumagai and Oba) uses a static permittivity of 9.6 to 11.5 by axis.", "The remaining notes are on the crystal's structure and ground state.", "The gap in r²SCAN is typically 20 to 30% too narrow, by our tests."], "caution": "Some of these results are doubtful; see the notes after them.", "values": {"host_band_gap_eV": 3.71, "stable_charges": null, "transition_levels": [{"charges": "+3/+2", "above_valence_band_eV": 0.44, "below_conduction_band_eV": 3.27}, {"charges": "+2/+1", "above_valence_band_eV": null, "below_conduction_band_eV": null}, {"charges": "+1/0", "above_valence_band_eV": null, "below_conduction_band_eV": null}, {"charges": "0/-1", "above_valence_band_eV": 2.03, "below_conduction_band_eV": 1.68}, {"charges": "-1/-3", "above_valence_band_eV": 3.53, "below_conduction_band_eV": 0.18}], "formation_energy_with_fermi_level_at_valence_band_top_eV": {"+3": -0.34, "+2": 0.1, "+1": null, "0": 2.98, "-1": 5.01, "-2": 9.53, "-3": 12.07}, "formation_energy_with_fermi_level_in_mid_gap_eV": null, "growth_for_these_energies": {"favours_the_defect": "most", "chemical_potentials_from_elements_at_0_K_eV": {"N": -1.03}, "in_equilibrium_with": ["the phases into which the crystal would decompose, in its place", "N₂ gas at 1000 K and 1 bar"]}, "opposite_growth": {"chemical_potentials_from_elements_at_0_K_eV": {"N": -2.9}, "in_equilibrium_with": ["the phases into which the crystal would decompose, in its place", "solid AlN from the Materials Project", "solid YAl₂ from the Materials Project"], "adds_to_formation_energy_eV": 1.87}, "unpaired_electrons": {"+3": 0, "+2": 1, "+1": 0, "0": 1, "-1": 0, "-3": 0}, "capture_of_a_carrier": {"charge_before": -1, "captures": "hole", "zero_phonon_line_eV": 2.03, "relaxation_energy_eV": null, "mean_phonon_energy_meV": null, "huang_rhys_factor": null, "classical_barrier_to_nonradiative_capture_eV": null, "emission_peak_if_radiative_eV": null, "emission_width_at_300_K_eV": null}}, "structure": {"cell": {"a": 11.845, "b": 3.27, "c": 5.734, "beta": 118.32}, "sites": [["Y", "2a", 0, 0, 0], ["Al", "2a", 0.236, 0, 0.8851], ["Al", "2a", 0.4981, 0, 0.4855], ["Al", "2a", 0.7509, 0, 0.4139], ["N", "2a", 0.0531, 0, 0.6809], ["N", "2a", 0.3038, 0, 0.2897], ["N", "2a", 0.5733, 0, 0.2668], ["N", "2a", 0.7878, 0, 0.784]], "relaxed_in": "r²SCAN", "starting_structure": "an ordered model of a disordered alloy, made by putting other elements into a structure from the Materials Project or the Crystallography Open Database and relaxing it with the learned potential PET-OMat"}, "ground_state": {"method": "r²SCAN", "program": "our DFT code", "energy_above_hull_meV_per_atom": 276, "magnetic_order": "none"}, "notes_on_the_results": {"notes": ["Aligned by the mean electrostatic potential, HSE06's valence-band top lies 0.68 eV below r²SCAN's, and its conduction-band bottom 0.03 eV above r²SCAN's, whose gap is 3.00 eV with the supercell's settings. Unless it is said below, a deep level stays put while those edges move, so its depth changes by that edge's shift.", "The formation energies and levels are from single points in our DFT code with r²SCAN, at the same k-point, on the structures that VASP relaxed: the perfect cell's and the defect's at charges of +3, +2, +1, 0, −1, −2 and −3. The elements' energies are our DFT code's too, as the chemical potentials are. The structures, the spins, the orbitals that decide which states count, the changes in the larger supercell and the relaxation that follows a capture are VASP's. So are r²SCAN's own gap and band edges above, and the energy by which the perfect crystal traps a carrier, which therefore compares only roughly with the energies here.", "With r²SCAN, VASP also relaxed the states that are stable or nearly so in a larger supercell, of 144 atoms whose images lie 12.4 Å apart, and corrected them likewise. That changed their energies by −0.39 eV at +3, −0.19 eV at +2, −0.13 eV at +1, −0.01 eV at 0, +0.06 eV at −1, +0.44 eV at −2 and +0.71 eV at −3. The results include those changes, while the structures, the relaxation that follows a capture and any other state's energy are the first cell's. Counting from the valence-band top, the first cell alone gave (+3/+2) at 0.24 eV; (+2/0) at 1.35 eV; (0/−1) at 1.97 eV; (−1/−3) at 3.20 eV. Not all of that is settled. A still larger cell might move (+3/+2) and (−1/−3) by up to as much again, either way.", "The level (−1/−3) takes more than one electron at once (negative U), and there the charge −2 lies 0.99 eV higher.", "At a charge of −3, it has 3 Al at 1.94 Å and 2 Y at 2.51 Å, and 2 N atoms have moved 1.0 Å away from it. At a charge of −1, it has 1 N at 1.55 Å and 1 Al at 1.85 Å. At a charge of 0, with one unpaired electron and 62% of the atoms' spin on one N, it has 1 N at 1.43 Å. At a charge of +2, with one unpaired electron and 60% of the atoms' spin on one N, it has 1 N at 1.19 Å, and one Al atom has moved 0.9 Å away from it. At a charge of +3, it has 2 N at 1.33 to 1.35 Å, and one N atom has moved 1.3 Å towards it.", "At a charge of +1 it or the atoms near it can rearrange, but the best such structure that was found misses being stable by 0.21 eV where it comes nearest: it has 1 N at 1.27 Å, and one Al atom has moved 0.9 Å away from it.", "These energies put the crystal 276 meV per atom above its competing phases of other formulas, so it is taken as level with them, which narrows the chemical potentials' range or fixes them. From its element at 0 K, whatever else that would form, it costs 1.03 eV less.", "At a charge of −1 the defect can capture a hole from the valence-band top, which frees 2.03 eV. The energy that the atoms then give to phonons is uncertain, since before they move the captured carrier may lie partly in a band, so it isn't given, and nor is what follows from it. Any error in HSE06's gap passes into these energies. The hole is taken from its band's edge, though by this method it first traps itself in this crystal, by perhaps 0.18 eV, which would lower the zero-phonon line by as much.", "That near the conduction-band bottom, and at so high a charge, (−1/−3) may not lie in the gap at all, given the error of the correction for the cell's size.", "The closed shell at a charge of +1 came out unstable beside a stable open one, from whose structure it wasn't started. So a lower form or spin of it may have been missed, and its energy and levels aren't settled. That charge may be the lowest in mid-gap, so the energy there isn't settled.", "These numbers aren't settled, and are only for information. The charges that came out stable are +3, +2, 0, −1 and −3. With the Fermi level at the valence-band top, the formation energy came out at 1.75 eV at a charge of +1. Counted from the valence-band top, the runs put the level (+2/0) at 1.44 eV. In mid-gap the formation energy came out at 2.98 eV.", "N₂ is taken as no richer than at 1000 K and 1 bar, and all else is at 0 K. With the Fermi level less than 0.11 eV above the valence-band top its energy is below zero, so it would form until it had pushed the Fermi level back. No growth is in equilibrium with so unstable a crystal. Its own atoms' chemical potentials are on average 0.28 eV higher than those that are used, and one element's may be several times that, which would shift the formation energies, but not the levels.", "The size correction reaches 1.7 eV in the first supercell, so the energy at a charge of +3 is less sure. The level (+3/+2) lies inside r²SCAN's own valence band, and would leave the gap if it moved with that edge to HSE06's. Each charge's spin was chosen in PBEsol, at a k-point that splits degenerate levels, so a higher one may be the true one. Only its likeliest places were calculated, so a lower one may have been missed. Only the nearest neighbours are listed, so longer bonds may be left out. HSE06 often makes so wide a gap too narrow, by a few tenths of an eV or, in the widest, by over 2 eV, so levels may lie further from one edge or both than is given, and one just inside the true gap may be missed. The edges' error also passes into the formation energies of charged states, and of those with a shallow or localised carrier."]}, "run_times": {"this_property": ["Our DFT code, r²SCAN single point, 9 runs: from 4 s (8 atoms, 96 k-points) to 34 s (73 atoms, 1 k-point, spin-polarised, charged cell) on 4 vCPUs, summing to 2.9 min.", "Our DFT code, HSE06 single point with band energies (8 atoms, 108 k-points, bands at 3 k-points): 39 s on 16 vCPUs (AMD EPYC).", "Our DFT code, r²SCAN single point with band energies (8 atoms, 225 k-points, bands at 4 k-points): 8 s on 4 vCPUs (AMD EPYC).", "Our DFT code, r²SCAN DFPT Γ-point phonons, permittivity and Born charges with their ground state (8 atoms, 96 k-points, further k-points of its own for the field's response): 10 s on 16 vCPUs (AMD EPYC).", "pydefect, finite-size charge corrections, 85 runs: 1 to 3 s each on 4 vCPUs, summing to 3.1 min.", "Its runs, timed or not, include those on the perfect crystal, and any on an element, but not those behind its hull of competing phases."]}}